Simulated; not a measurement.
{"formula": "MgHgS2", "space_group": "R3m", "property": "refractive index and optical absorption", "method": {"name": "r²SCAN by independent particles, moved to HSE06's gap, without excitons, local fields, phonons or spin–orbit coupling", "program": "dft", "known_error": "In our tests on 54 crystals with direct gaps over 1.2 eV, it missed the refractive index measured below the gap by 3% on average, while Abbe numbers were about a quarter too high, and absorption near the edge was often only half the measured."}, "notes": ["If p, d or f levels of Hg form a band edge, spin–orbit coupling mixes them, which can shrink the spread between polarisations.", "The onsets share the error of HSE06's gap. In our tests on 150 semiconductors to which it gave 1 to 4 eV, HSE06 missed the measured gap by 0.3 eV on average, and was up to about 1 eV too narrow in ionic ones."], "caution": "The crystal's structure or ground state is in some doubt; see the notes after the results.", "structure": {"cell": {"a": 4.107, "c": 19.958}, "sites": [["Mg", "3a", 0, 0, 0], ["Hg", "3a", 0, 0, 0.4967], ["S", "3a", 0, 0, 0.3685], ["S", "3a", 0, 0, 0.8772]], "relaxed_in": "r²SCAN", "starting_structure": "a calculated one from the Alexandria database"}, "values": {"refractive_index_at_long_wavelengths": 2.36, "electronic_permittivity": 5.56, "refractive_index_at_589_nm": 2.61, "refractive_index_at_589_nm_by_polarisation": {"across c": 2.6, "along c": 2.62}, "birefringence_at_long_wavelengths": 0.028, "birefringence_at_589_nm": 0.016, "abbe_number": null, "onset_of_direct_absorption_at_1_per_μm_eV": 1.72, "onset_above_band_gap_eV": 0.03, "onset_of_direct_absorption_at_10_per_μm_eV": 2.79, "direct_absorption_at_589_nm_per_μm": 4.8, "efficiency_of_an_ideal_solar_cell_0.5_μm_thick_by_direct_absorption_percent": 27.7}, "ground_state": {"method": "r²SCAN", "program": "dft", "energy_above_hull_meV_per_atom": 40, "magnetic_order": "none"}, "notes_on_the_results": {"notes": ["Every transition is moved up by 0.56 eV, which makes the least direct gap 1.69 eV, as in HSE06. That is also its band gap.", "The transition across r²SCAN's least direct gap, at Γ, is allowed: its Kane energy 2|p|²/m is 5.14 eV, as a mean over polarisations (7.7 across c and 0.00 along c). That is summed over the 2 transitions within about 0.03 eV of the lowest.", "Some polarisation reaches 1 per μm at 1.70 eV, and at 2.06 eV all of them do, a spread of 0.35 eV. By axis, it is first reached at 1.70 eV across c and 2.06 eV along c.", "Up to 9 eV, the mean ε₂, smoothed, has peaks of 4.8 at 4.3 eV, 4.7 at 5.5 eV, 8.1 at 7.1 eV and 7.5 at 8.1 eV.", "Light of 589 nm lies above the direct gap, so the index there is the real part of a complex one, which we haven't tested and which can change fast with the wavelength. The mean index doesn't rise from 656 nm to 486, where it is 2.61 and 2.57, so it has no Abbe number.", "Sunlight (AM1.5G) offers 22.7 mA/cm² above the band gap of 1.69 eV, of which a film 500 nm thick on a mirror, with no reflection at its front, absorbs 21.6. With only the radiative loss of a perfect absorber with that gap, a film's efficiency would be 27.7%.", "The remaining notes are on the crystal's structure and ground state.", "Another structure of this formula, one from Alexandria in space group Pna2_1, lies 5 meV per atom below the crystal.", "Without spin–orbit coupling, a narrow gap in r²SCAN of a compound of Sb, Te, Hg or Tl can be too wide as well as too narrow."]}, "run_times": {"this_property": ["HSE06 single point (4 atoms, 196 k-points): 9 s on 16 vCPUs (AMD EPYC).", "r²SCAN single point with independent-particle optics, 2 runs (4 atoms, 196 k-points): 5 s (1 k-point for the optics, 7 empty bands) and 29 s (19 empty bands) on 4 vCPUs (AMD EPYC).", "Together these used 4.7 vCPU-minutes."]}}